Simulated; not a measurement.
{"formula": "SrLa2YIr", "space_group": "P4/mmm", "property": "electric field gradients and quadrupole couplings", "method": {"name": "r²SCAN", "program": "dft", "known_error": "These runs use's own PAW data, which differ from the ground state's."}, "notes": ["The gradients are for atoms at rest. Vzz is the tensor's principal value of largest size. A coupling is the size of eQVzz/h, for the isotope's tabulated quadrupole moment Q (Stone, IAEA, INDC(NDS)-0833, 2021).", "Spin–orbit coupling is left out, which can move the gradients at and beside Ir. In our tests it moved some heavy elements' by next to nothing, and Bi's in Bi₂Se₃ by over half."], "caution": "Some of these results are doubtful; see the notes after them.", "structure": {"cell": {"a": 5.694, "c": 5.719}, "sites": [["Sr", "1a", 0, 0, 0], ["La", "2e", 0, 0.5, 0.5], ["Y", "1c", 0.5, 0.5, 0], ["Ir", "1d", 0.5, 0.5, 0.5]], "relaxed_in": "r²SCAN", "starting_structure": "a calculated one from the Alexandria database"}, "values": {"sites": {"Sr": {"Vzz_1e21_V_per_m2": 0.26, "asymmetry": 0.0, "isotope": "87Sr", "quadrupole_coupling_size_MHz": 1.95, "highest_NQR_line_MHz": 0.325}, "La": {"Vzz_1e21_V_per_m2": -9.0, "asymmetry": 0.46, "isotope": "139La", "quadrupole_coupling_size_MHz": 44.8, "highest_NQR_line_MHz": 9.39}, "Y": {"Vzz_1e21_V_per_m2": -16.6, "asymmetry": 0.0}, "Ir": {"Vzz_1e21_V_per_m2": -27.6, "asymmetry": 0.0, "Vzz_axis": "along c (towards a neighbouring Y)", "isotope": "191Ir", "quadrupole_coupling_size_MHz": 545, "highest_NQR_line_MHz": 273}}}, "ground_state": {"method": "r²SCAN", "program": "dft", "energy_above_hull_meV_per_atom": null, "magnetic_order": null}, "notes_on_the_results": {"notes": ["By Löwdin's projections in the DFT code, Ir's d orbitals hold 8.08 electrons, and dxy + dx²−y² − (dxz + dyz)/2 − dz² is −0.04, with z along the axis of Vzz. These counts move charge from anions to cations, so they compare only between sites with like neighbours, and to about 0.03 electron. A positive imbalance makes Vzz more positive, but uneven p orbitals, which aren't counted, often outweigh it.", "The gradient at Ir is less sure than the known error says.", "At Sr, La and Y, a coarser mesh of k-points may change the gradient by up to a quarter, or by 0.04 × 10²¹ V/m² where it is small.", "The remaining notes are on the crystal's structure and ground state.", "We don't give the energy above the hull, which is in doubt."]}, "run_times": {"this_property": ["r²SCAN single point with electric field gradients (5 atoms, 2,000 k-points): 45 s on 4 vCPUs (Intel Xeon).", "r²SCAN single point with electric field gradients on a coarser k-mesh as a check (5 atoms, 1,008 k-points): 34 s on 4 vCPUs (Intel Xeon).", "r²SCAN single point (5 atoms, 432 k-points): 15 s on 4 vCPUs (AMD EPYC).", "Together these used 6.3 vCPU-minutes."]}}